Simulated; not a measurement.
{"formula": "Gd2OSe2", "space_group": "Pnma", "property": "phonon spectrum", "method": {"name": "harmonic phonons by finite displacements in r²SCAN", "program": "The DFT code for the forces and phonopy 4.13 for the interpolation, with our own scripts for the force constants and sums", "known_error": "In our tests of r²SCAN on magnetic insulators, mostly with a U, the highest optical frequency at Γ, without any longitudinal shift, was typically 1% from the measured one and at worst 35% (17 crystals), and the entropy, which lacks the spins' part, up to 22% too low (4)."}, "notes": ["The force constants are from frozen waves at 8 distinct wavevectors, on a superlattice that is at least 7 Å across.", "The LO–TO splitting is from Born charges and ε∞ found by perturbation theory with PBEsol, on the crystal as relaxed in PBEsol, so the longitudinal modes and the highest frequency are less sure than the rest.", "The optical frequencies at Γ are without the shift of the longitudinal modes.", "On a superlattice under 10 Å across the displacements may be off by 5% or more, since it has few of the long waves on which they rest.", "The sums over the modes are given whether or not the crystal survives to each temperature, and leave out anharmonicity, thermal expansion and the spins' part.", "An instability between the calculated wavevectors could be missed, as could a weak one to a uniform strain.", "The Debye temperature is that of a Debye spectrum with the same mean frequency, and can lie far from the usual one, which rests on the sound waves.", "The dispersion's lines are in the reciprocal axes of the conventional cell, and run from Γ up to the wave that doubles the primitive cell. A point with * is interpolated, which is least sure for the lowest branches, and can make a real mode imaginary. At ζ = 0 the longitudinal modes have their shift for that direction. On a superlattice under 10 Å across, a low mode with * can be off by half or more, as one was in our test of HfVGe.", "Wavevectors q are in the reciprocal axes of the conventional cell.", "The remaining notes are on the crystal's structure and ground state.", "The gap in r²SCAN is typically 20 to 30% too narrow, by our tests.", "r²SCAN can choose the wrong magnetic order, or give one to a crystal that really has none."], "values": {"has_imaginary_modes": false, "highest_frequency_cm-1": 482, "optical_frequencies_at_gamma_cm-1": [24, 30, 55, 56, 56, 59, 62, 78, 80, 81, 86, 92, 95, 95, 98, 108, 112, 116, 117, 120, 123, 125, 127, 127, 128, 129, 129, 130, 143, 144, 148, 149, 153, 153, 162, 166, 171, 172, 174, 174, 180, 182, 185, 191, 196, 318, 319, 371, 371, 378, 384, 395, 395, 430, 455, 459, 481], "highest_longitudinal_frequency_at_gamma_cm-1": 482, "frequencies_at_zone_boundary_cm-1": {"q = (1/2, 0, 0)": [16, 16, 20, 20, 37, 37, 58, 58, 58, 58, 80, 80, 84, 84, 95, 95, 97, 97, 109, 109, 119, 119, 123, 123, 126, 126, 128, 128, 132, 132, 140, 140, 148, 148, 153, 153, 155, 155, 172, 172, 174, 174, 180, 180, 188, 188, 194, 194, 318, 318, 371, 371, 384, 384, 395, 395, 457, 457, 481, 481], "q = (0, 0, 1/2)": [40, 40, 41, 41, 46, 46, 55, 55, 74, 74, 74, 74, 82, 82, 95, 95, 95, 95, 101, 101, 114, 114, 116, 116, 128, 128, 128, 128, 129, 129, 135, 135, 148, 148, 149, 149, 152, 152, 160, 160, 169, 169, 186, 186, 192, 192, 214, 214, 320, 320, 371, 371, 394, 394, 407, 407, 444, 444, 466, 466], "q = (1/2, 0, 1/2)": [40, 40, 42, 42, 46, 46, 56, 56, 74, 74, 74, 74, 86, 86, 88, 88, 95, 95, 108, 108, 109, 109, 115, 115, 128, 128, 128, 128, 132, 132, 133, 133, 148, 148, 152, 152, 153, 153, 155, 155, 170, 170, 186, 186, 193, 193, 213, 213, 320, 320, 371, 371, 394, 394, 406, 406, 447, 447, 465, 465], "q = (0, 1/2, 0)": [62, 62, 65, 65, 74, 74, 83, 83, 91, 91, 92, 92, 99, 99, 100, 100, 110, 110, 113, 113, 119, 119, 120, 120, 131, 131, 139, 139, 148, 148, 150, 150, 157, 157, 158, 158, 165, 165, 170, 170, 175, 175, 177, 177, 190, 190, 192, 192, 336, 336, 338, 338, 376, 376, 376, 376, 460, 460, 466, 466], "q = (1/2, 1/2, 0)": [64, 64, 64, 64, 78, 78, 78, 78, 93, 93, 93, 93, 99, 99, 99, 99, 111, 111, 111, 111, 119, 119, 119, 119, 135, 135, 135, 135, 150, 150, 150, 150, 157, 157, 157, 157, 168, 168, 168, 168, 176, 176, 176, 176, 192, 192, 192, 192, 337, 337, 337, 337, 376, 376, 376, 376, 463, 463, 463, 463], "q = (0, 1/2, 1/2)": [65, 65, 66, 66, 75, 75, 83, 83, 92, 92, 92, 92, 95, 95, 101, 101, 105, 105, 107, 107, 120, 120, 121, 121, 135, 135, 137, 137, 157, 157, 157, 157, 159, 159, 162, 162, 169, 169, 170, 170, 172, 172, 173, 173, 179, 179, 180, 180, 334, 334, 336, 336, 378, 378, 378, 378, 459, 459, 463, 463], "q = (1/2, 1/2, 1/2)": [65, 65, 65, 65, 78, 78, 78, 78, 92, 92, 92, 92, 99, 99, 99, 99, 106, 106, 106, 106, 121, 121, 121, 121, 135, 135, 135, 135, 157, 157, 157, 157, 161, 161, 161, 161, 169, 169, 169, 169, 173, 173, 173, 173, 180, 180, 180, 180, 335, 335, 335, 335, 378, 378, 378, 378, 461, 461, 461, 461]}, "dispersion_cm-1": {"(ζ, 0, 0)": {"ζ = 0": [0, 0, 0, 24, 31, 55, 56, 56, 59, 62, 78, 80, 81, 86, 92, 95, 95, 101, 108, 116, 116, 117, 123, 125, 127, 127, 128, 129, 129, 130, 137, 143, 144, 148, 149, 153, 153, 166, 171, 171, 174, 175, 180, 180, 185, 188, 191, 196, 318, 319, 371, 371, 384, 384, 395, 395, 455, 459, 474, 481], "ζ = 1/4*": [9, 10, 19, 22, 27, 50, 56, 57, 59, 61, 80, 80, 81, 86, 94, 95, 95, 100, 108, 112, 117, 118, 124, 124, 126, 127, 127, 128, 129, 133, 139, 142, 148, 148, 149, 153, 153, 162, 171, 172, 174, 175, 180, 180, 186, 190, 190, 196, 318, 319, 371, 371, 384, 384, 395, 395, 456, 459, 477, 481], "ζ = 1/2": [16, 16, 20, 20, 37, 37, 58, 58, 58, 58, 80, 80, 84, 84, 95, 95, 97, 97, 109, 109, 119, 119, 123, 123, 126, 126, 128, 128, 132, 132, 140, 140, 148, 148, 153, 153, 155, 155, 172, 172, 174, 174, 180, 180, 188, 188, 194, 194, 318, 318, 371, 371, 384, 384, 395, 395, 457, 457, 481, 481]}, "(0, ζ, 0)": {"ζ = 0": [0, 0, 0, 24, 30, 55, 56, 56, 59, 62, 78, 80, 83, 86, 92, 95, 95, 98, 108, 112, 116, 117, 120, 123, 125, 127, 128, 129, 129, 130, 133, 143, 144, 149, 153, 153, 162, 166, 171, 172, 174, 175, 180, 182, 185, 187, 191, 196, 319, 371, 371, 377, 378, 384, 395, 395, 430, 455, 459, 481], "ζ = 1/4*": [43, 47, 51, 54, 56, 60, 76, 76, 86, 87, 89, 90, 93, 96, 104, 107, 109, 110, 110, 111, 113, 115, 117, 122, 127, 129, 135, 135, 139, 141, 144, 147, 148, 153, 154, 159, 161, 161, 163, 167, 169, 172, 175, 182, 183, 186, 189, 198, 344, 345, 346, 349, 374, 385, 403, 415, 437, 444, 458, 463], "ζ = 1/2": [62, 62, 65, 65, 74, 74, 83, 83, 91, 91, 92, 92, 99, 99, 100, 100, 110, 110, 113, 113, 119, 119, 120, 120, 131, 131, 139, 139, 148, 148, 150, 150, 157, 157, 158, 158, 165, 165, 170, 170, 175, 175, 177, 177, 190, 190, 192, 192, 336, 336, 338, 338, 376, 376, 376, 376, 460, 460, 466, 466]}, "(0, 0, ζ)": {"ζ = 0": [0, 0, 0, 24, 30, 55, 56, 56, 59, 62, 78, 80, 81, 86, 95, 95, 96, 98, 108, 112, 117, 119, 120, 123, 125, 127, 127, 128, 129, 130, 131, 143, 148, 148, 149, 153, 153, 162, 166, 171, 172, 174, 179, 182, 185, 191, 196, 212, 318, 319, 371, 371, 378, 395, 395, 426, 430, 455, 459, 482], "ζ = 1/4*": [22, 23, 30, 40, 50, 50, 53, 55, 64, 69, 78, 78, 80, 87, 88, 92, 95, 95, 108, 110, 110, 113, 121, 121, 126, 127, 128, 128, 128, 128, 135, 139, 148, 148, 148, 152, 153, 158, 164, 165, 167, 173, 180, 185, 190, 190, 206, 214, 319, 319, 369, 371, 395, 395, 395, 421, 434, 452, 462, 469], "ζ = 1/2": [40, 40, 41, 41, 46, 46, 55, 55, 74, 74, 74, 74, 82, 82, 95, 95, 95, 95, 101, 101, 114, 114, 116, 116, 128, 128, 128, 128, 129, 129, 135, 135, 148, 148, 149, 149, 152, 152, 160, 160, 169, 169, 186, 186, 192, 192, 214, 214, 320, 320, 371, 371, 394, 394, 407, 407, 444, 444, 466, 466]}}, "density_of_states": {"bin_width_cm-1": 25, "percent_of_modes": [0, 3, 9, 13, 15, 12, 19, 8, 1, 0, 0, 0, 0, 5, 2, 4, 2, 2, 5, 0]}, "mean_frequency_cm-1": 178, "mean_frequency_by_element_cm-1": {"Gd": 114, "O": 387, "Se": 137}, "debye_temperature_of_the_mean_frequency_K": 341, "widest_gap_cm-1": 104, "branch_groups": [{"branches": 48, "range_cm-1": [0, 214], "kinetic_energy_percent": {"Se": 50, "Gd": 49}}, {"branches": 12, "range_cm-1": [318, 482], "kinetic_energy_percent": {"O": 96}}], "zero_point_energy_meV_per_atom": 33.1, "vibrational_free_energy_meV_per_atom": {"50 K": 32, "100 K": 28, "200 K": 8, "298 K": -23, "600 K": -161, "1000 K": -401}, "vibrational_entropy_J_per_K_mol_atoms": {"50 K": 4.3, "100 K": 12.8, "200 K": 25.8, "298 K": 34.6, "600 K": 51.3, "1000 K": 63.9}, "isochoric_heat_capacity_J_per_K_mol_atoms": {"50 K": 8.3, "100 K": 15.8, "200 K": 21.2, "298 K": 23.0, "600 K": 24.4, "1000 K": 24.8}, "isochoric_specific_heat_at_298_K_J_per_g_K": 0.236, "mean_on_site_force_constant_N_per_m": {"Gd": 146, "O": 146, "Se": 96}, "rms_displacement_along_one_axis_at_298_K_Å": {"Gd": 0.084, "O": 0.083, "Se": 0.092}, "rms_displacement_along_one_axis_at_0_K_Å": {"Gd": 0.034, "O": 0.055, "Se": 0.042}, "rms_displacement_by_axis_at_298_K_Å": {"Gd": {"a": 0.088, "b": 0.08, "c": 0.082}, "O": {"a": 0.084, "b": 0.083, "c": 0.082}, "Se": {"a": 0.099, "b": 0.09, "c": 0.086}}}, "structure": {"cell": {"a": 16.209, "b": 3.962, "c": 7.074}, "sites": [["Gd", "4c", 0.0387, 0.25, 0.198], ["Gd", "4c", 0.1609, 0.25, 0.7593], ["O", "4c", 0.0304, 0.25, 0.8726], ["Se", "4c", 0.3196, 0.25, 0.5513], ["Se", "4c", 0.4012, 0.25, 0.0116]], "relaxed_in": "r²SCAN", "starting_structure": "a measured one from the Crystallography Open Database"}, "ground_state": {"method": "r²SCAN", "program": "dft", "energy_above_hull_meV_per_atom": 0, "magnetic_order": "antiferromagnetic"}, "notes_on_the_results": {"notes": ["The zone's boundary is listed only where a wave doubles the cell. The softest mode there has 66% of its kinetic energy on Gd and 30% on Se, and moves the atoms mostly along b.", "The forces are those of its calculated antiferromagnetic order at 0 K.", "The remaining notes are on the crystal's structure and ground state.", "An estimate puts this formula's other structure higher. It rests on a stored DFT result in the DFT code's r²SCAN+rVV10, shifted by a fit to the scale of the DFT code's r²SCAN. Only the shift depends on a structure that a learned potential relaxed."]}, "run_times": {"this_property": ["r²SCAN single point, 83 runs (spin-polarised): from 40 s (20 atoms, 64 k-points) to 3.5 min (40 atoms, 32 k-points) on 16 vCPUs, summing to 2.9 h.", "PBEsol single point (20 atoms, 24 k-points, spin-polarised): 32 s on 4 vCPUs (AMD EPYC).", "PBEsol single point (20 atoms, 100 k-points, spin-polarised): 25 s on 16 vCPUs (AMD EPYC).", "PBEsol relaxation (20 atoms, 24 k-points, spin-polarised, 6 steps): 20 s on 16 vCPUs (AMD EPYC).", "PBEsol single point with band energies, 2 runs (20 atoms, 100 k-points, spin-polarised): 27 s (bands at 5 k-points) and 52 s (bands at 68 k-points) on 16 vCPUs (AMD EPYC).", "PBEsol DFPT permittivity and Born charges with their ground state (20 atoms, 48 k-points, further k-points of its own for the field's response, spin-polarised): 4.7 min on 16 vCPUs (AMD EPYC).", "phonopy, phonon spectrum and thermal properties from given force constants (20 atoms): 3 s on 4 vCPUs (AMD EPYC).", "phonopy, phonon density of states from given force constants (20 atoms): 2 s on 4 vCPUs (AMD EPYC).", "phonopy, phonon dispersion from given force constants (20 atoms): 2 s on 4 vCPUs (AMD EPYC).", "Together these used 48 vCPU-hours."]}}